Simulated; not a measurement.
{"formula": "C20H34N4O4S2", "space_group": "P-1", "property": "refractive index and optical absorption", "method": {"name": "r²SCAN+rVV10 by independent particles, moved to HSE06's gap, without excitons, local fields, phonons or spin–orbit coupling", "program": "dft", "known_error": "In our tests on three crystals of molecules or rare-gas atoms the refractive index was 6 to 9% too high, partly because their relaxed cells are denser than the measured ones."}, "notes": ["Local fields, which are strong in a molecule or a molecular ion, would lower the index most along its bonds, and can halve the birefringence, though they hardly changed a carbonate's.", "The onsets rest on HSE06's gap, which is too narrow in such crystals, and leave out excitons, which lower a real edge and so take back much of that error, or reverse it. In our two tests, that gap lay 0.3 and 0.4 eV above the measured edge of absorption.", "Coordinates of k are in the reciprocal axes of the conventional cell.", "The remaining notes are on the crystal's structure and ground state.", "In a crystal of molecules, the gap in r²SCAN+rVV10 was typically 35 to 45% narrower than by G₀W₀ in our tests."], "structure": {"cell": {"a": 7.696, "b": 7.427, "c": 10.97, "alpha": 76.38, "beta": 83.64, "gamma": 66.33}, "sites": [["C", "2i", 0.0561, 0.183, 0.0666], ["C", "2i", 0.0811, 0.4619, 0.7116], ["C", "2i", 0.0911, 0.8495, 0.8357], ["C", "2i", 0.1053, 0.2623, 0.416], ["C", "2i", 0.2188, 0.4822, 0.6279], ["C", "2i", 0.2604, 0.0386, 0.0954], ["C", "2i", 0.288, 0.6952, 0.874], ["C", "2i", 0.3965, 0.0695, 0.9879], ["C", "2i", 0.4245, 0.3529, 0.6277], ["C", "2i", 0.4479, 0.7145, 0.788], ["H", "2i", 0.0179, 0.1722, 0.9758], ["H", "2i", 0.0468, 0.3375, 0.0551], ["H", "2i", 0.0581, 0.839, 0.7439], ["H", "2i", 0.0871, 1.0016, 0.8247], ["H", "2i", 0.1055, 0.3417, 0.7939], ["H", "2i", 0.2945, 0.5429, 0.8814], ["H", "2i", 0.2696, 0.0236, 0.5476], ["H", "2i", 0.2709, 0.8826, 0.1151], ["H", "2i", 0.3025, 0.0602, 0.1815], ["H", "2i", 0.3216, 0.696, 0.9682], ["H", "2i", 0.2724, 0.4023, 0.2343], ["H", "2i", 0.3526, 0.0486, 0.9021], ["H", "2i", 0.3856, 0.1052, 0.413], ["H", "2i", 0.3836, 0.2262, 0.969], ["H", "2i", 0.4517, 0.2175, 0.701], ["H", "2i", 0.4723, 0.3056, 0.5385], ["H", "2i", 0.5128, 0.4282, 0.6454], ["O", "2i", 0.3853, 0.4188, 0.1734], ["O", "2i", 0.4238, 0.8442, 0.6904], ["N", "2i", 0.0998, 0.3961, 0.3117], ["N", "2i", 0.263, 0.1047, 0.4588], ["S", "2i", 0.1156, 0.6955, 0.5104]], "relaxed_in": "r²SCAN+rVV10", "starting_structure": "a measured one from the Crystallography Open Database"}, "values": {"refractive_index_at_long_wavelengths": 1.68, "electronic_permittivity": 2.83, "refractive_index_at_589_nm": 1.71, "refractive_index_at_589_nm_by_polarisation": {"at 35° from b": 1.55, "at 46° from c": 1.77, "at 37° from a": 1.81}, "birefringence_at_long_wavelengths": 0.232, "birefringence_at_589_nm": 0.262, "abbe_number": 32, "onset_of_direct_absorption_at_1_per_μm_eV": 4.25, "onset_above_band_gap_eV": 0.09, "onset_of_direct_absorption_at_10_per_μm_eV": 4.48, "direct_absorption_at_589_nm_per_μm": 0, "efficiency_of_an_ideal_solar_cell_0.5_μm_thick_by_direct_absorption_percent": 0.0}, "ground_state": {"method": "r²SCAN+rVV10", "program": "dft", "energy_above_hull_meV_per_atom": 118, "magnetic_order": "none"}, "notes_on_the_results": {"notes": ["Every transition is moved up by 0.83 eV, which makes the least direct gap 4.19 eV, as in HSE06. The band gap in HSE06 is 4.16 eV, and without phonons nothing is absorbed between the two.", "The transition across r²SCAN+rVV10's least direct gap, at the zone-boundary point k = (0.5, 0, 0), is forbidden or nearly so: its Kane energy 2|p|²/m is under 0.01 eV. The first transition at that point whose mean Kane energy is 1 eV or more lies 1.23 eV higher.", "Some polarisation reaches 1 per μm at 4.22 eV, and at 5.04 eV all of them do, a spread of 0.82 eV. The first polarisation lies at 37° from a and the last at 37° from b, 77° apart.", "Up to 11 eV, the mean ε₂, smoothed by 0.1 eV, has 5 peaks, of which the lowest in energy and the most prominent are 1.0 at 5.2 eV, 1.2 at 6.1 eV, 2.1 at 8.1 eV and 2.2 at 10.1 eV.", "The remaining notes are on the crystal's structure and ground state.", "Its volume ends 8% smaller than in the measured structure from which it began. The calculation leaves out thermal and zero-point expansion."]}, "run_times": {"this_property": ["HSE06 single point with band energies (64 atoms, 12 k-points, bands at 7 k-points): 30 s on 16 vCPUs (AMD EPYC).", "r²SCAN+rVV10 single point with independent-particle optics (64 atoms, 32 k-points, 16-point k-mesh for the optics, 228 bands, k·p interpolation between the k-points): 40 s on 16 vCPUs (AMD EPYC).", "r²SCAN+rVV10 single point with independent-particle optics (64 atoms, 32 k-points, 1 k-point for the optics, 87 empty bands): 37 s on 16 vCPUs (AMD EPYC).", "Together these used 29 vCPU-minutes."]}}